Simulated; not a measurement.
{"formula": "BN", "space_group": "F-43m", "property": "point defect", "of": {"defect": "N vacancy"}, "method": {"name": "HSE06 supercell at one k-point, with the atoms relaxed from where r²SCAN left them after a search in PBEsol, and corrected for its size, with r²SCAN's changes of energy in a larger supercell of 280 atoms", "program": "VASP 6.6.1, with our DFT code for the band gap and the permittivities, and pydefect 0.10.1 for the correction", "known_error": "Seven anion vacancies' levels were 0.5 eV from measured ones on average; those tests had no larger supercell and no relaxation in the hybrid."}, "notes": ["The remaining notes are on the crystal's structure and ground state.", "The measured crystal that matches it was made under high pressure, and may be only metastable at normal pressure.", "A real form can lie above another if it is made at high pressure or temperature. DFT can also misrank two forms, as r²SCAN puts rutile above anatase, and hcp Co above bcc.", "The gap in r²SCAN is typically 20 to 30% too narrow, by our tests."], "caution": "Some of these results are doubtful; see the notes after them.", "structure": {"cell": {"a": 3.61}, "sites": [["B", "4a", 0, 0, 0], ["N", "4c", 0.25, 0.25, 0.25]], "relaxed_in": "r²SCAN", "starting_structure": "a measured one from the Crystallography Open Database"}, "values": {"host_band_gap_eV": 5.8, "stable_charges": [3, 2, 1, -3], "further_charges_may_be_stable": true, "transition_levels": [{"charges": "+3/+2", "above_valence_band_eV": 0.49, "below_conduction_band_eV": 5.3}, {"charges": "+2/+1", "above_valence_band_eV": 0.63, "below_conduction_band_eV": 5.16}, {"charges": "+1/-3", "above_valence_band_eV": 4.55, "below_conduction_band_eV": 1.25}]}, "ground_state": {"method": "r²SCAN", "program": "our DFT code", "energy_above_hull_meV_per_atom": 59, "magnetic_order": "none"}, "notes_on_the_results": {"notes": ["Charges from +3 to −3 were calculated, in a supercell of 128 atoms whose images lie 10.2 Å apart. There, at one mean-value k-point, away from Γ, VASP relaxed 20 defect structures with PBEsol, and then, with r²SCAN, the best at each charge that the defect held. A relaxation stops, often at its first step in the second functional, once it is predicted to gain under 4 meV more in the first or 8 meV in the second, and that gain is counted. One that runs out of steps may have up to 50 meV left. The size correction (after Kumagai and Oba) uses a static permittivity of 6.9.", "VASP then relaxed the perfect cell and seven of the defect's structures in HSE06, on the same lattice. The perfect cell's atoms hardly moved. The valence-band top is the perfect cell's highest level, moved by r²SCAN's step from its k-point to the true top, and the gap of 5.8 eV is HSE06's by our DFT code.", "With r²SCAN, VASP also relaxed the states that are stable or nearly so in a larger supercell, of 280 atoms whose images lie 13.0 Å apart, and corrected them likewise. That changed their energies by −0.30 eV at +3, −0.12 eV at +2, −0.03 eV at +1, +0.03 eV at 0, −0.02 eV at −1, +0.05 eV at −2 and −0.09 eV at −3. HSE06 wasn't run in that cell, and its energies at those charges are given the same changes. A still larger cell might move a level by up to as much again, either way.", "As the Fermi level rises through the gap, the defect's charge goes from +3 to +2, then +1, then −3. (+3/+2) lies 0.49 eV above the valence-band top and 5.30 eV below the conduction-band bottom. (+2/+1) lies 0.63 eV above the valence-band top and 5.16 eV below the conduction-band bottom. (+1/−3) lies 4.55 eV above the valence-band top and 1.25 eV below the conduction-band bottom. It takes more than one electron at once (negative U), and there the charge 0 lies 0.13 eV higher, −1 lies 0.31 eV higher and −2 lies 0.52 eV higher.", "Counting from the valence-band top, the study from r²SCAN's energies, in the same gap, has (+3/+2) at 0.50 eV; (+2/+1) at 0.77 eV; (+1/−3) at 4.56 eV.", "At a charge of +3, its 4 nearest B (at first 1.56 Å away) move about 0.35 Å outwards. At a charge of +2, with one unpaired electron and 62% of the atoms' spin on four B, its 4 nearest B (at first 1.56 Å away) move about 0.25 Å outwards. At a charge of +1, its 4 nearest B (at first 1.56 Å away) move about 0.1 Å outwards. At a charge of −3, one B atom nearby moves 1.5 Å, into the empty site, and then has 3 B at 1.61 Å.", "The defect's own relaxation in HSE06 gained 0.01 eV at +3, 0.01 eV at +2, 0.00 eV at +1, 0.00 eV at 0, 0.01 eV at −1, 0.01 eV at −2 and 0.01 eV at −3.", "The following capture's numbers are only for information, and aren't settled, since one of its two states isn't counted as stable. At a charge of 0 the defect can capture a hole from the valence-band top, which frees 4.68 eV. The atoms then move, by 1.1 amu^½ Å in mass-weighted distance, and give 1.01 eV to phonons, so the emission peaks at 3.67 eV. Of that relaxation, 0.19 eV is the correction for the cell's size, mostly for the ions' polarisation beyond it. The motion and its forces are only those within the cell. By the forces that set off that motion, the phonons' mean energy is 105 meV, and so the Huang–Rhys factor is 9.6. That makes the band 0.77 eV wide at half its height in the cold, and 0.78 eV at 300 K. The two states' parabolas cross 3.3 eV up, which is the classical barrier to capture without light. Any error in HSE06's gap passes into these energies. This capture is at the level (+1/0), 4.68 eV above the valence-band top and 1.12 eV below the conduction-band bottom. That isn't among the levels above, since the state at a charge of 0 misses being stable by 0.13 eV where it comes nearest. In that state, with one unpaired electron and 55% of the atoms' spin on two B, its 4 nearest B (at first 1.56 Å away) move by under 0.05 Å on average.", "At a charge of −3 it has in effect become B on N's site beside a vacancy of B. No barrier to that change was calculated, so a plain vacancy may persist, with other levels. Only the nearest neighbours are listed, so longer bonds may be left out.", "The study in r²SCAN has these doubts, which the hybrid hasn't tested. With the Fermi level at the conduction-band bottom, B on N's site and a distant vacancy of B together cost 1.1 eV less, so there this vacancy may turn into such a pair.", "The charge +2 is stable by only 0.07 eV, which is within this method's error, so it may not be stable at all. HSE06 often makes so wide a gap too narrow, by a few tenths of an eV or, in the widest, by over 2 eV, so levels may lie further from one edge or both than is given, and one just inside the true gap may be missed.", "The remaining notes are on the crystal's structure and ground state.", "The crystal lies 59 meV per atom above another structure of this formula, a measured one (COD 9008997) in space group P6_3/mmc, whose strongest bonds, judged by their lengths, form layers."]}, "run_times": {"this_property": ["Our DFT code, r²SCAN single point (2 atoms, 9×9×9 k-mesh): 5 s on 4 vCPUs (AMD EPYC).", "Our DFT code, HSE06 single point with band energies (2 atoms, 432 k-points, bands at 1 k-point): 8 s on 16 vCPUs (AMD EPYC).", "Our DFT code, r²SCAN single point with band energies (2 atoms, 11×11×11 k-mesh, bands at 4 k-points): 2 s on 4 vCPUs (Intel Xeon 6975P-C).", "Our DFT code, r²SCAN DFPT Γ-point phonons, permittivity and Born charges with their ground state (2 atoms, 9×9×9 k-mesh, 9×9×9 k-mesh for the density and further k-points of its own for the field's response): 5 s on 4 vCPUs (Intel Xeon 6975P-C).", "pydefect, finite-size charge corrections, 37 runs: 2 to 4 s each on 4 vCPUs, summing to 90 s.", "Its runs, timed or not, include those on the perfect crystal, and the semilocal search for the defect's structures."]}}